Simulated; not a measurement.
{"formula": "NaLiNpS3", "space_group": "P2_1/m", "property": "band gap", "method": {"name": "HSE06, without phonons or spin–orbit coupling", "program": "dft", "known_error": "We have no test on such magnets, and in our tests on four magnetic dioxides of actinides HSE06 missed the measured gap by 0.3 eV on average."}, "notes": ["Whether the gap is direct is judged in the zone of the magnetic cell, which is twice as large as the crystal's primitive cell and folds its bands.", "Spin–orbit coupling, which is left out, splits a partly filled f shell, and may change this gap markedly.", "The remaining notes are on the crystal's structure and ground state.", "A partly filled 5f shell has several states in r²SCAN, and a calculation can end in one that is up to 0.1 eV per atom above the lowest, with another gap and another ranking of the magnetic orders.", "The ground state's moments on neptunium are the spins alone, without the orbital moments that spin–orbit coupling brings. The real moments on neptunium, and their order, may be quite different, or they may vanish.", "r²SCAN puts the filled 5f levels of neptunium too high and the empty ones too low, so the real gap may be much wider than r²SCAN's.", "r²SCAN can choose the wrong magnetic order, or give one to a crystal that really has none."], "caution": "Some of these results are doubtful; see the notes after them.", "values": {"band_gap_eV": 2.42, "gap_type": "indirect", "least_direct_gap_eV": 2.54, "band_gap_with_spin_orbit_eV": null}, "structure": {"cell": {"a": 6.891, "b": 4.029, "c": 9.469, "beta": 92.88}, "sites": [["Na", "2e", 0.0895, 0.25, 0.1792], ["Li", "2e", 0.7969, 0.25, 0.4755], ["Np", "2e", 0.4042, 0.25, 0.8146], ["S", "2e", 0.0835, 0.25, 0.6619], ["S", "2e", 0.4506, 0.25, 0.3312], ["S", "2e", 0.7243, 0.25, 0.0083]], "relaxed_in": "r²SCAN", "starting_structure": "a calculated one from the Alexandria database"}, "ground_state": {"method": "r²SCAN", "program": "dft", "energy_above_hull_meV_per_atom": 33, "band_gap_eV": 1.17, "band_gap_with_spin_orbit_eV": 0.83, "magnetic_order": "antiferromagnetic"}, "notes_on_the_results": {"notes": ["HSE06's state is the lower of two that were found with the d or f orbitals filled differently, by 15 meV per atom.", "HSE06 with spin–orbit coupling isn't set up here for magnets. The change that the coupling makes in r²SCAN would leave a gap of 2.09 eV, but what it does to this partly filled shell there needn't hold in HSE06."]}, "run_times": {"this_property": ["HSE06 single point with band energies (24 atoms, 18 k-points, bands at 12 k-points, spin-polarised): 18 min on 16 vCPUs (AMD EPYC).", "HSE06 single point with band energies (24 atoms, 18 k-points, bands at 12 k-points, spin-polarised): 9.1 min on 32 vCPUs (AMD EPYC).", "PBEsol+U single point, 2 runs (24 atoms, 8 k-points, spin-polarised): 9 to 41 s each on 4 vCPUs.", "PBEsol+U search for the lowest filling of the orbitals (24 atoms, 8 k-points, spin-polarised, light settings): 12 min on 4 vCPUs (Intel Xeon).", "Together these used 10 vCPU-hours."]}}